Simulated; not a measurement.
{"material": "amorphous Al₃₉La₃₇Mg₂₄ oxide", "nominal_atomic_percent": {"Al": 16.39, "La": 15.55, "Mg": 10.08, "O": 57.98}, "how_its_cells_were_made": "The learned potential PET-MAD-S 1.6 cooled 6 melts of about 100 atoms (starting temperature 3500 to 3800 K) at 77 to 84 K/ps, with its pressure corrected to DFT's, to 45% of their starting temperature, and then to 300 K in a few ps. VASP, in r²SCAN+rVV10 without spin, then relaxed each glass's atoms and volume at 0 K. Springs kept the hot anions from pairing. So fast a quench leaves more disorder than a real glass has, and the composition may really crystallise or unmix.", "cell": "Number 5 of 6. One cell's values scatter about the glass's.", "atoms_in_the_cell": {"Al": 16, "La": 16, "Mg": 10, "O": 58}, "structure": {"method": "A learned potential's quench, last relaxed in r²SCAN+rVV10 by our DFT code.", "cubic_cell_side_angstrom": 11.075, "positions_angstrom": {"Al": [[0.05, 9.95, 3.67], [2.68, 8.15, 4.22], [10.5, 3.75, 7.68], [6.71, 6.26, 9.63], [1.59, 5.36, 8.42], [5.54, 8.78, 8.77], [2.64, 0.35, 4.59], [5.84, 4.35, 5.36], [1.12, 5.03, 5.21], [0.81, 11.03, 6.75], [8.94, 5.58, 5.97], [2.1, 6.75, 0.14], [8.23, 8.84, 10.53], [7.9, 1.16, 3.31], [7.52, 6.74, 1.59], [1.8, 2.76, 2.22]], "La": [[3.12, 2.82, 6.9], [0.85, 9.33, 9.47], [10.55, 2.28, 4.66], [6.1, 7.77, 5.02], [4.89, 8.18, 0.76], [6.35, 0.41, 6.03], [3.38, 5.36, 2.94], [8.99, 0.69, 8.61], [5.12, 0.64, 9.9], [8.05, 3.75, 0.27], [4.95, 1.83, 2.21], [10.1, 0.6, 0.95], [4.39, 4.24, 10.3], [11.01, 7.85, 6.17], [10.58, 6.83, 2.59], [2.3, 10.26, 1.58]], "Mg": [[9.84, 6.42, 9.21], [7.92, 9.25, 2.75], [7.13, 3.25, 7.69], [8.89, 10.12, 5.24], [3.56, 9.57, 6.88], [7.65, 4.16, 3.47], [3.53, 6.11, 6.56], [0.29, 4.44, 11.06], [1.37, 1.8, 9.86], [8.17, 8.39, 7.57]], "O": [[4.0, 0.05, 5.65], [1.18, 0.09, 10.89], [4.53, 10.77, 0.99], [6.58, 6.03, 0.32], [3.68, 6.08, 0.5], [7.7, 4.43, 5.43], [3.62, 7.98, 5.69], [8.09, 11.04, 2.05], [8.45, 5.56, 2.42], [6.49, 7.75, 2.57], [8.42, 10.22, 7.09], [1.12, 5.84, 1.26], [7.07, 9.8, 4.5], [0.4, 9.03, 2.12], [0.39, 0.72, 8.26], [5.47, 2.99, 6.42], [2.47, 8.46, 0.04], [0.6, 3.63, 6.33], [3.3, 2.18, 9.29], [10.39, 5.56, 4.9], [9.7, 5.33, 7.57], [10.3, 8.11, 8.24], [0.65, 3.88, 9.01], [6.72, 4.58, 9.13], [6.3, 1.53, 3.9], [9.15, 2.71, 7.38], [8.52, 8.09, 1.03], [5.63, 4.35, 3.58], [1.4, 6.12, 6.85], [1.96, 9.8, 4.13], [4.17, 9.87, 8.72], [2.93, 4.64, 5.27], [1.19, 6.46, 9.71], [3.26, 4.87, 8.24], [8.69, 0.96, 4.85], [8.42, 7.24, 6.01], [2.72, 1.31, 3.08], [3.65, 7.91, 2.8], [5.24, 7.17, 9.38], [9.67, 8.85, 3.88], [9.25, 2.07, 10.53], [6.69, 1.36, 8.31], [5.8, 2.61, 0.18], [5.38, 5.84, 6.07], [10.84, 10.33, 5.51], [6.15, 8.83, 7.16], [8.6, 2.66, 2.63], [8.04, 7.41, 9.36], [6.59, 9.48, 10.12], [1.5, 6.81, 4.21], [1.12, 3.79, 3.51], [0.08, 0.56, 3.09], [1.6, 1.17, 5.73], [1.63, 9.54, 7.23], [9.65, 5.25, 10.75], [9.52, 9.98, 10.28], [3.32, 3.47, 1.6], [0.83, 2.66, 0.74]]}}, "density": {"method": "The volume that VASP's r²SCAN+rVV10 gave after the learned potential's quench.", "known_error": "It was 4% from the measured density (root mean square) in 45 oxide glasses and dense films.", "g_per_cm3": 4.68}, "thermal_conductivity": {"method": "Calculated by the harmonic theory of Allen and Feldman, in r²SCAN+rVV10 without spin, by our plane-wave PAW DFT code. That relaxed the cell's atoms again at its volume, to 0.003 eV/Å, and found its force constants by perturbation theory, at 500 eV and Γ. They were interpolated to 4×4×4 wavevectors, with the long-ranged forces of the Born charges. A mode's diffusivity sums its couplings to the others by the heat flux, and we gave that sum's delta function a Gaussian's standard deviation of 1.1 meV, which is four spacings of the lower half of the modes. The modes have Bose–Einstein statistics, and the structure is frozen at every temperature. Anharmonicity, the long free paths of sound waves, any electrons' heat and a film's interfaces are left out.", "known_error": "It usually reads low, and it failed its check on films. For about 55 bulk oxide glasses at room temperature, it gave a median 0.8 of the measured value, and 0.65 to 1.1 for eight in ten. About a quarter of those were measured as diffusivities, which we multiplied by our own heat capacities. For 19 oxide and nitride films the median was 0.8 too, but that range was 0.5 to 1.6, and it predicted the changes between one laboratory's films no better than assuming none. In–Zn and In–Ga–Zn oxides read 0.45 to 0.75, and no oxide of Hf or Zr could be checked. Other temperatures are nearly unchecked, and the cold values can be much lower still, as Si₃N₄'s was at 100 K.", "at_300_k_w_per_m_k": 0.825, "along_x_y_and_z_at_300_k_w_per_m_k": [0.784, 0.831, 0.86], "by_temperature_w_per_m_k": {"100 K": 0.391, "150 K": 0.56, "200 K": 0.681, "250 K": 0.766, "300 K": 0.825, "400 K": 0.898, "500 K": 0.938, "600 K": 0.963}}, "dielectric_response": {"method": "Perturbation theory in r²SCAN+rVV10 by our DFT code, on a shifted 2×2×2 mesh, with the ions' part from the harmonic modes at Γ. One soft mode can dominate that part in a cell.", "known_error": "These weren't themselves checked against measurements. In 356 oxide cells both constants were a median 2% above those of a method in VASP, whose static constant erred by about 25% against measured oxides. That one was 1.6 to 1.8 times too high for five of nine films with much La or Zr, and only 0.4 to 0.6 of the four highest measured constants, those of Nb₂O₅, SrTa₂O₆, LaLuO₃ and a bismuth borate.", "electronic_dielectric_constant": 3.48, "static_dielectric_constant": 15.6, "mean_born_charges_e": {"Al": 2.59, "La": 3.98, "Mg": 2.02, "O": -2.16}}, "run_times": ["r²SCAN+rVV10 relaxation, perturbation theory with a field and Allen–Feldman sums in our DFT code (100 atoms): 507 s on 16 vCPUs (AMD EPYC)."]}